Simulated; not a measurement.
{"formula": "LaAg2InF8", "space_group": "P2/m", "property": "electric field gradients and quadrupole couplings", "method": {"name": "r²SCAN", "program": "dft", "known_error": "In our tests on 74 crystals, 83 quadrupole couplings of various elements lay typically 10% from the measured ones, and within 25% four times in five, though small ones can be far off."}, "notes": ["The gradients are for atoms at rest. Vzz is the tensor's principal value of largest size. A coupling is the size of eQVzz/h, for the isotope's tabulated quadrupole moment Q (Stone, IAEA, INDC(NDS)-0833, 2021). A site's number counts its element's sites in the structure's order.", "Spin–orbit coupling is left out, which can move the gradients at and beside In. In our tests it moved some heavy elements' by next to nothing, and Bi's in Bi₂Se₃ by over half.", "The remaining notes are on the crystal's structure and ground state.", "r²SCAN puts Cu's and Ag's filled d levels too high, so such a compound's gap is typically 1 to 2 eV too narrow, and can close."], "caution": "Some of these results are doubtful; see the notes after them.", "values": {"sites": {"Ag": {"Vzz_1e21_V_per_m2": -3.6, "asymmetry": 0.38}, "La": {"Vzz_1e21_V_per_m2": 5.23, "asymmetry": 0.62, "isotope": "139La", "quadrupole_coupling_size_MHz": 26.0, "highest_NQR_line_MHz": 5.35}, "In": {"Vzz_1e21_V_per_m2": 8.21, "asymmetry": 0.07, "Vzz_axis": "at 64° to its shortest bond (to F)", "isotope": "115In", "quadrupole_coupling_size_MHz": 153, "highest_NQR_line_MHz": 25.5}, "F1": {"Vzz_1e21_V_per_m2": -0.72, "asymmetry": 0.81}, "F2": {"Vzz_1e21_V_per_m2": 6.01, "asymmetry": 0.62}, "F3": {"Vzz_1e21_V_per_m2": 5.69, "asymmetry": 0.31}}}, "structure": {"cell": {"a": 3.922, "b": 7.697, "c": 5.825, "beta": 91.8}, "sites": [["Ag", "2i", 0, 0.2724, 0], ["La", "1g", 0.5, 0, 0.5], ["In", "1h", 0.5, 0.5, 0.5], ["F", "2m", 0.0046, 0, 0.7367], ["F", "2n", 0.0265, 0.5, 0.2951], ["F", "4o", 0.4772, 0.2721, 0.7172]], "relaxed_in": "r²SCAN", "starting_structure": "a calculated one from the Alexandria database"}, "ground_state": {"method": "r²SCAN", "program": "dft", "energy_above_hull_meV_per_atom": 71, "magnetic_order": "none"}, "notes_on_the_results": {"notes": ["By Löwdin's projections, In's p orbital along the axis of Vzz holds 0.32 electrons, and the two across it 0.34 each on average. These counts move charge from anions to cations, so they compare only between sites with like neighbours, and to about 0.03 electron. In our tests an imbalance of under 0.2 electron followed the gradient poorly.", "Where the asymmetry is near 1, Vzz's sign and axis say little."]}, "run_times": {"this_property": ["r²SCAN single point with electric field gradients (12 atoms, 240 k-points): 22 s on 4 vCPUs (AMD EPYC).", "r²SCAN single point (12 atoms, 240 k-points): 29 s on 4 vCPUs (AMD EPYC).", "Together these used 3.4 vCPU-minutes."]}}